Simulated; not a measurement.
{"formula": "Y5Sn3Se", "space_group": "P6_3/mcm", "property": "electric field gradients and quadrupole couplings", "method": {"name": "r²SCAN", "program": "dft", "known_error": "In our tests on 74 crystals, none a known magnet or with a U, 83 quadrupole couplings lay typically 10% from the measured ones, but small ones can be far off, and in four salts with nearly degenerate d orbitals Fe's Mössbauer splittings were mostly 1.6 to 3 times too large."}, "notes": ["The gradients are for atoms at rest. Vzz is the tensor's principal value of largest size. A site's number counts its element's sites in the structure's order.", "Spin–orbit coupling is left out, which can move the gradients at and beside Sn. In our tests it moved some heavy elements' by next to nothing, and Bi's in Bi₂Se₃ by over half.", "The gradients are those of the magnetic state, whose order, uneven filling of the orbitals or slight distortion can give a site a gradient or an asymmetry that the structure's symmetry forbids. Where it makes a site's atoms differ, the largest is given."], "caution": "Some of these results are doubtful; see the notes after them.", "values": {"sites": {"Y1": {"Vzz_1e21_V_per_m2": -0.95, "asymmetry": 0.0}, "Y2": {"Vzz_1e21_V_per_m2": 4.75, "asymmetry": 0.23}, "Sn": {"Vzz_1e21_V_per_m2": 10.9, "asymmetry": 0.18}, "Se": {"Vzz_1e21_V_per_m2": -4.58, "asymmetry": 0.0, "Vzz_axis": "along c"}}}, "structure": {"cell": {"a": 9.085, "c": 6.772}, "sites": [["Y", "4d", "1/3", "2/3", 0], ["Y", "6g", 0.252, 0, 0.25], ["Sn", "6g", 0.6033, 0, 0.25], ["Se", "2b", 0, 0, 0]], "relaxed_in": "r²SCAN", "starting_structure": "a guess, made by putting other elements into another crystal's structure, and relaxing or resizing it with learned potentials"}, "ground_state": {"method": "r²SCAN", "program": "dft", "energy_above_hull_meV_per_atom": 0, "magnetic_order": "ferromagnetic", "kind_of_order_is_decided_in_this_method": false}, "notes_on_the_results": {"notes": ["By Löwdin's projections, Se's p orbital along the axis of Vzz holds 1.56 electrons, and the two across it 1.54 each on average. These counts move charge from anions to cations, so they compare only between sites with like neighbours, and to about 0.03 electron. In our tests an imbalance of under 0.2 electron followed the gradient poorly.", "At Y1, Y2 and Sn, a coarser mesh of k-points may change the gradient by up to a quarter, or by 0.04 × 10²¹ V/m² where it is small.", "The remaining notes are on the crystal's structure and ground state.", "The magnetic order is undecided, since the lowest states are too close to rank with confidence. DFT often gives a metal weak moments that the real one lacks, so this one's may not be real."]}, "run_times": {"this_property": ["r²SCAN single point with electric field gradients, 2 runs (18 atoms, spin-polarised): 81 s (288 k-points) and 92 s (490 k-points) on 16 vCPUs (AMD EPYC).", "r²SCAN single point (18 atoms, 288 k-points, spin-polarised): 84 s on 16 vCPUs (AMD EPYC).", "Together these used 69 vCPU-minutes."]}}